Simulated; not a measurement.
{"formula": "Ta2VFe3", "space_group": "R-3m", "property": "magnetic ground state among collinear orders", "method": {"name": "r²SCAN", "program": "dft", "known_error": "On metals of V to Ni other than oxides and halides in our tests, it told rightly whether a magnet has a net moment or is an antiferromagnet in 82 of 96, made strong magnets' net moments 14% too large on average, and gave moments to 13 of 22 that have no magnetic order. Its competing phases and elements may have used any of our builds. Put on one zero, their energies agreed within 0.13 meV per atom in nine of ten, but about one magnetic run in fifty ended in another state."}, "notes": ["The moments are spins alone, and a site's is that within a sphere whose radius is about 0.4 of its atom's shortest bond.", "The values with spin–orbit coupling rest on a further run, with no atom moved and the spins started along c. All the others leave it out.", "r²SCAN puts the magnetic metals Cr, Fe and Co too low in energy beside many of their compounds, so one that has been made can seem unstable, most of all where that element is among its competing phases.", "Plain r²SCAN's moments in the antiferromagnetic metals that we tested were about right where the measured ones are large, but 1 to 2 μB too high where those are about 2 μB or less. Plain r²SCAN also gives moments, small or large, to many metals that have no magnetic order."], "caution": "Some of these results are doubtful; see the notes after them.", "structure": {"cell": {"a": 4.876, "c": 11.969}, "sites": [["Ta", "6c", 0, 0, 0.3735], ["V", "3a", 0, 0, 0], ["Fe", "9d", 0.5, 0, 0.5]], "relaxed_in": "r²SCAN", "starting_structure": "a calculated one from the Alexandria database"}, "values": {"magnetic_order": "antiferromagnetic", "kind_of_order_is_decided_in_this_method": true, "net_moment_μB_per_formula_unit": 0.0, "site_moments_μB": {"Fe": [2.28, -2.28]}, "with_spin_orbit": {"sizes_of_spin_moments_μB": {"Fe": 2.28}}, "without_it_on_the_same_k_points": {"sizes_of_spin_moments_μB": {"Fe": 2.29}}, "list_of_orders": [{"order": "the ground state's order (spins opposed in none of the Fe–Fe pairs at 2.45 Å, all at 4.21 Å and none at 4.25 Å)", "energy_meV_per_magnetic_atom": -27}, {"order": "Fe opposed to V (spins opposed in all of the Fe–V pairs at 2.44 Å, none of the Fe–Fe pairs at 2.45 Å, none at 4.21 Å and none at 4.25 Å) (0.9 μB on V)", "energy_meV_per_magnetic_atom": 0}, {"order": "spins opposed in 5/6 of the Fe–V pairs at 2.44 Å, 1/3 of the Fe–Fe pairs at 2.45 Å, 1/3 at 4.21 Å and 2/3 at 4.25 Å (0.5 μB on V)", "energy_meV_per_magnetic_atom": 103}]}, "ground_state": {"method": "r²SCAN", "program": "dft", "energy_above_hull_meV_per_atom": 8}, "notes_on_the_results": {"notes": ["By their coarse meshes of k-points, the list's energies can be several meV off.", "The crystal lies 8 meV per atom above another structure of this formula, one built by analogy with a form of Ta₂MnFe₃, in space group P6_3/mmc.", "Spins are parallel out to 2.44 Å, and opposed in half of the Fe–Fe pairs at 4.23 Å and in half at 4.88 Å. The spins form alternating (001) layers, 4.0 Å apart.", "This is the lowest state found from 15 collinear starts. The list's distances and energies, per Fe, are from rougher runs with fewer k-points, on the structure relaxed from parallel spins. With the two compared states relaxed and with the full k-points, this state lies 29 meV per Fe below the state that parallel spins led to. Some spins of a parallel start turned over by themselves, so there is no relaxed parallel state to compare with. The list leaves out further states, from +133 up."]}}